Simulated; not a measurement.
{"formula": "Zr5IrCu4", "space_group": "P4/mmm", "property": "altermagnetism and spin splitting", "method": {"name": "r²SCAN", "program": "dft", "known_error": "Its classing of a given order agreed with a second analysis for all 137 antiferromagnets in our tests, so it is as sure as the calculated order and structure."}, "notes": ["These values belong to the calculated collinear order, which may well not be the real one, and another order would have others.", "The values leave out spin–orbit coupling.", "The remaining notes are on the crystal's structure and ground state.", "r²SCAN can give a metal moments that are too large, or that the real one lacks, and can choose the wrong order."], "caution": "The crystal's structure or ground state is in some doubt; see the notes after the results.", "structure": {"cell": {"a": 3.293, "c": 16.089}, "sites": [["Zr", "1a", 0, 0, 0], ["Zr", "2g", 0, 0, 0.2004], ["Zr", "2g", 0, 0, 0.3996], ["Ir", "1d", 0.5, 0.5, 0.5], ["Cu", "2h", 0.5, 0.5, 0.0993], ["Cu", "2h", 0.5, 0.5, 0.3002]], "relaxed_in": "r²SCAN", "starting_structure": "a calculated one from the Alexandria database"}, "values": {"is_altermagnet": false, "largest_spin_moment_within_a_sphere_μB": 0.39}, "ground_state": {"method": "r²SCAN", "program": "dft", "energy_above_hull_meV_per_atom": 80, "magnetic_order": "antiferromagnetic", "kind_of_order_is_decided_in_this_method": false}, "notes_on_the_results": {"notes": ["In the calculated order, spins are parallel out to 9.32 Å, and opposed in all of the Zr2–Zr2 pairs at 9.64 Å and in none at 9.79 Å. An element's sites are numbered as they come in the structure. The real crystal's pattern can be another.", "It isn't an altermagnet, since a translation takes one spin's atoms to the other's, which makes the two spins' bands the same at every k-point. None of the orders that were searched is one.", "The remaining notes are on the crystal's structure and ground state.", "The magnetic order is undecided, since the lowest states are too close to rank with confidence."]}}